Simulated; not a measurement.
{"material": "amorphous SiO₂/largely crystalline HfO₂ with an oxide layer of 50% Na and 50% Tc, at 10.9×10¹⁴ cations/cm²", "family": "thinner and thicker dipole layers between amorphous silica and largely crystalline hafnia", "design": {"dopant": "Na", "codopant": "Tc", "share": 50, "cations": 12}, "added_cations_1e14_per_cm2": {"Na": 5.44, "Tc": 5.44}, "method": "Learned potentials made this structure. NEP89 quenched the two films, and PET-MAD relaxed them, and then, with every mass set to 25 u, melted the middle of the stack at 5000 K, held it at 3200 K for 4.5 ps, cooled it to 1400 K in 9 ps and then to 100 K, and relaxed it. r²SCAN at 500 eV (PAW, Γ point, dipole correction) then relaxed it for up to 12 steps, towards 0.12 eV/Å. Atoms tagged 0 stayed where the potentials put them, and those tagged 2 moved as one body. The undoped stacks' and crystalline oxides' values were calculated beforehand in the DFT code, with the same PAW files. A threshold shift is the vacuum step of a blank, which is the same stack with a layer of HfO₂, less this stack's. In trials with Tc alone, at eight cations a cell, no chain of bonds joined the silica to the hafnia in 8 of 11 cells. The shift of such a cell is that of two separate faces with the oxide between them, and not of a bonded gate stack. The blank's layer has as many cations as this one. What HSE06 adds to the blank is taken from a blank with eight. No cell was tested for whether bonds still join the silica to the hafnia.", "check_against_measurements": "At this dose the method failed its check. With La, Al and Y, mean shifts from the blank were 0.37 V off, where predicting no shift gives 0.29, though the three came out in the measured order. From the stack with no layer, which wasn't the check's zero, they were 0.20 V off. The measured values were interpolated or scaled from other doses, and the other elements and quantities are unchecked at this one. No measured shift was compared for Na. No measured shift was compared for Tc.", "limits": "There is no silicon channel, gate metal or fixed charge, and the layer was put at the interface by hand. The potentials have no explicit long-range electrostatics. PET-MAD's energies favour large dipoles more than r²SCAN's do, so it probably exaggerates differences between layers. The slab's free faces can set its gap. The melt's height is fixed by an assumed volume for each oxide, which the added thickness mostly repeats.", "note": "This is one small glass. Its step scatters from glass to glass by 0.6 to 1.2 V, depending on the layer, so only the mean of many is a prediction. A state's shares are as the DFT code divides it among the atoms, and another division would give other shares.", "zero_of_the_shifts": "The blank only adds HfO₂ to HfO₂, which should shift nothing, yet its vacuum step lies 0.41 ± 0.05 V from that of the stack with no layer, for an unknown cause. So the zero of these shifts is unsure by about that much, and those from the blank were mostly more negative than the measured ones.", "r2SCAN": {"vacuum_step_hafnia_less_silica_eV": 0.721, "slab_gap_eV": 1.03, "highest_filled_state_shares": {"O": 0.94, "Si": 0.0, "Hf": 0.05, "Tc": 0.01, "Na": 0.01}, "lowest_empty_state_shares": {"O": 0.46, "Si": 0.0, "Hf": 0.04, "Tc": 0.5, "Na": 0.0}, "threshold_shift_V": -2.667, "largest_force_left_eV_per_angstrom": 0.095, "dopants": {"Na": {"effective_coordination_number": 3.52, "oxygen_bond_angstrom": 2.327, "share_of_its_oxygens_on_Si": 0.55, "share_of_its_oxygens_on_Hf": 0.36}, "Tc": {"effective_coordination_number": 4.24, "oxygen_bond_angstrom": 1.754, "share_of_its_oxygens_on_Si": 0.0, "share_of_its_oxygens_on_Hf": 0.7}}, "Si_O_Si_bridges": 47, "oxygens_on_one_Si": 3, "O_O_bonds": 0}, "structure_from_the_learned_potentials": {"cell_angstrom": [10.5, 10.5, 32.0], "elements": "O O O O O Si O Si O O O O Si O Si O Si O Si O O O O Si O Si Si Si O Si O O O Si O Si Si O Si Si O O Si O O Si O Si O O O O O O O Si Si O O O O Si O O O O O O Si O O Si O O O O Hf O Hf Hf Hf Hf O O O O O O O Hf O O O O O O Hf O Hf Hf O O O O O O Hf O O O O Hf O Hf O O O Hf O Hf O O O O Hf O O O O O Hf Hf Hf O O Hf Hf O O Hf O Hf Hf Hf Tc Na O O Na O O O O O O Tc O Tc O Tc O Tc O O O O O O O O O Na Na Na Na O O Tc O O", "tags": "111010001010100110011111111010010001111111010010001100111010000001000010112111222221212221211121221211112122112121212222221122122212111112112112111111111111111111111111111111111111", "positions_angstrom": [[3.874, 2.015, 10.048], [2.299, 7.87, 9.941], [5.895, 5.812, 11.549], [7.817, 4.798, 7.933], [0.068, 4.097, 12.016], [1.522, 1.25, 6.182], [5.402, 3.393, 7.676], [4.64, 0.647, 6.313], [6.498, 10.4, 12.781], [2.52, 8.545, 5.362], [4.314, 4.756, 9.697], [1.077, 5.396, 6.663], [4.267, 0.585, 9.38], [9.558, 6.74, 7.894], [8.636, 4.002, 6.776], [9.51, 0.996, 9.263], [2.824, 8.397, 13.464], [3.071, 0.876, 6.068], [10.462, 2.067, 8.535], [4.168, 9.17, 12.888], [1.641, 8.83, 12.374], [7.626, 6.737, 9.754], [4.23, 1.243, 12.575], [9.94, 5.447, 11.381], [10.288, 1.346, 11.649], [1.055, 8.213, 11.0], [4.984, 10.365, 12.214], [1.106, 8.886, 6.079], [8.554, 5.895, 12.093], [4.436, 5.568, 5.681], [0.708, 10.421, 5.619], [0.713, 2.898, 9.724], [4.964, 9.688, 5.679], [10.241, 6.297, 6.474], [1.336, 2.779, 5.576], [7.675, 9.583, 12.022], [5.476, 4.362, 10.866], [7.938, 10.26, 10.543], [3.637, 2.402, 11.642], [9.579, 0.082, 10.764], [4.368, 3.803, 11.977], [9.615, 5.051, 9.852], [2.011, 4.146, 6.209], [0.099, 9.333, 10.336], [1.316, 8.785, 7.706], [4.153, 4.334, 8.161], [2.076, 2.545, 11.975], [5.995, 3.208, 6.152], [0.04, 7.7, 5.696], [4.352, 5.691, 7.302], [0.478, 6.715, 11.36], [5.461, 1.753, 19.507], [7.597, 3.036, 6.046], [9.241, 5.176, 5.807], [2.917, 10.26, 9.161], [0.607, 2.71, 11.322], [7.288, 6.615, 11.346], [9.753, 3.099, 7.518], [7.098, 8.068, 11.99], [5.626, 4.54, 5.287], [3.855, 8.33, 7.601], [4.02, 8.399, 5.971], [4.667, 7.1, 5.235], [5.421, 1.825, 5.547], [1.115, 1.322, 7.727], [5.11, 10.313, 10.547], [2.792, 3.655, 7.562], [5.012, 0.698, 7.897], [2.661, 8.774, 8.623], [3.067, 4.83, 5.167], [9.21, 9.771, 12.446], [8.626, 5.834, 8.862], [2.437, 0.495, 23.241], [9.949, 1.609, 20.841], [2.233, 2.027, 26.832], [8.405, 4.827, 18.754], [6.034, 7.946, 18.112], [0.437, 7.668, 21.048], [7.482, 8.425, 26.405], [2.231, 5.838, 25.31], [0.482, 8.426, 26.408], [0.483, 3.174, 26.407], [7.483, 6.952, 25.017], [5.213, 9.81, 18.579], [0.482, 9.676, 24.823], [9.711, 7.538, 18.894], [0.483, 1.703, 25.017], [5.733, 7.28, 26.831], [0.483, 4.426, 24.824], [5.768, 6.54, 21.016], [9.23, 9.719, 26.778], [5.362, 6.225, 19.009], [5.497, 0.222, 23.147], [9.233, 0.72, 23.192], [9.231, 2.027, 26.831], [8.149, 4.012, 16.179], [3.983, 8.425, 26.408], [7.481, 1.702, 25.017], [3.955, 4.262, 22.713], [5.732, 5.838, 25.309], [9.008, 0.267, 15.413], [2.139, 5.239, 23.121], [5.618, 5.538, 23.063], [4.801, 8.017, 21.74], [2.232, 7.278, 26.833], [8.917, 8.896, 22.269], [5.731, 0.589, 25.306], [9.232, 7.278, 26.832], [6.931, 7.963, 19.935], [3.521, 4.575, 15.815], [3.98, 4.424, 24.826], [3.869, 9.429, 22.774], [7.482, 9.676, 24.821], [1.94, 1.156, 21.399], [3.98, 9.675, 24.824], [3.785, 0.195, 21.145], [2.23, 9.72, 26.781], [2.231, 0.59, 25.308], [0.482, 6.953, 25.018], [9.232, 0.59, 25.306], [5.732, 2.029, 26.832], [5.731, 4.47, 26.783], [7.381, 0.871, 21.263], [5.662, 2.941, 22.98], [7.482, 3.174, 26.408], [3.982, 1.702, 25.018], [3.621, 2.436, 18.193], [3.982, 6.951, 25.021], [7.48, 4.425, 24.824], [2.229, 4.469, 26.784], [7.214, 4.261, 22.548], [9.232, 5.839, 25.308], [5.375, 1.444, 21.594], [7.73, 6.047, 21.58], [3.659, 2.786, 21.235], [2.824, 8.653, 16.797], [8.817, 7.59, 20.616], [9.232, 4.468, 26.781], [1.536, 0.49, 19.575], [0.653, 9.198, 19.57], [5.732, 9.72, 26.78], [0.411, 8.33, 22.963], [4.622, 3.862, 19.53], [3.982, 3.174, 26.408], [2.293, 5.008, 16.899], [0.359, 10.374, 13.781], [8.48, 1.249, 17.914], [7.625, 9.121, 17.218], [7.228, 1.651, 9.398], [4.018, 5.298, 20.983], [6.272, 3.989, 20.737], [6.639, 3.435, 10.457], [2.267, 9.038, 14.866], [2.894, 4.944, 18.54], [0.936, 4.026, 16.729], [0.36, 4.505, 22.507], [5.724, 1.303, 16.736], [7.358, 4.79, 17.439], [9.117, 9.73, 19.986], [8.866, 10.366, 17.051], [5.884, 3.92, 17.773], [9.031, 0.335, 21.515], [4.567, 7.836, 16.678], [0.519, 4.936, 20.892], [1.196, 2.915, 22.471], [9.21, 3.714, 22.618], [3.133, 6.859, 13.51], [2.317, 8.164, 23.041], [3.284, 0.096, 17.112], [10.006, 6.086, 23.077], [1.759, 6.642, 16.522], [9.907, 6.806, 16.928], [3.042, 5.832, 11.569], [2.383, 6.683, 20.426], [4.822, 6.291, 14.762], [2.16, 8.29, 18.624], [0.615, 10.041, 21.708], [4.647, 0.951, 17.958], [10.44, 9.72, 17.487], [7.133, 6.467, 16.874]]}, "structure_after_r2SCAN": {"cell_angstrom": [10.5, 10.5, 32.0], "elements": "O O O O O Si O Si O O O O Si O Si O Si O Si O O O O Si O Si Si Si O Si O O O Si O Si Si O Si Si O O Si O O Si O Si O O O O O O O Si Si O O O O Si O O O O O O Si O O Si O O O O Hf O Hf Hf Hf Hf O O O O O O O Hf O O O O O O Hf O Hf Hf O O O O O O Hf O O O O Hf O Hf O O O Hf O Hf O O O O Hf O O O O O Hf Hf Hf O O Hf Hf O O Hf O Hf Hf Hf Tc Na O O Na O O O O O O Tc O Tc O Tc O Tc O O O O O O O O O Na Na Na Na O O Tc O O", "tags": "111010001010100110011111111010010001111111010010001100111010000001000010112111222221212221211121221211112122112121212222221122122212111112112112111111111111111111111111111111111111", "positions_angstrom": [[3.878, 2.011, 10.04], [2.288, 7.808, 9.881], [5.92, 5.804, 11.571], [7.817, 4.798, 7.933], [0.098, 4.09, 11.998], [1.522, 1.25, 6.182], [5.402, 3.393, 7.676], [4.64, 0.647, 6.313], [6.559, 10.402, 12.767], [2.52, 8.545, 5.362], [4.315, 4.757, 9.7], [1.077, 5.396, 6.663], [4.288, 0.586, 9.377], [9.558, 6.74, 7.894], [8.636, 4.002, 6.776], [9.516, 0.994, 9.26], [2.9, 8.351, 13.288], [3.071, 0.876, 6.068], [10.462, 2.067, 8.535], [4.266, 9.096, 12.729], [1.701, 8.86, 12.248], [7.638, 6.74, 9.763], [4.251, 1.2, 12.555], [9.946, 5.43, 11.371], [10.328, 1.319, 11.626], [1.062, 8.187, 10.938], [5.057, 10.356, 12.169], [1.106, 8.886, 6.079], [8.567, 5.867, 12.097], [4.436, 5.568, 5.681], [0.708, 10.421, 5.619], [0.722, 2.9, 9.717], [4.964, 9.688, 5.679], [10.241, 6.297, 6.474], [1.336, 2.779, 5.576], [7.734, 9.567, 12.027], [5.486, 4.367, 10.868], [7.974, 10.23, 10.539], [3.665, 2.375, 11.642], [9.614, 0.051, 10.748], [4.403, 3.771, 11.971], [9.614, 5.041, 9.844], [2.011, 4.146, 6.209], [0.102, 9.299, 10.266], [1.316, 8.785, 7.706], [4.153, 4.334, 8.161], [2.102, 2.54, 11.957], [5.995, 3.208, 6.152], [0.04, 7.7, 5.696], [4.352, 5.691, 7.302], [0.473, 6.705, 11.345], [5.913, 1.765, 19.053], [7.597, 3.036, 6.046], [9.241, 5.176, 5.807], [2.941, 10.238, 9.205], [0.63, 2.693, 11.314], [7.309, 6.604, 11.355], [9.753, 3.099, 7.518], [7.147, 8.052, 12.017], [5.626, 4.54, 5.287], [3.855, 8.33, 7.601], [4.02, 8.399, 5.971], [4.667, 7.1, 5.235], [5.421, 1.825, 5.547], [1.115, 1.322, 7.727], [5.204, 10.355, 10.506], [2.792, 3.655, 7.562], [5.012, 0.698, 7.897], [2.661, 8.774, 8.623], [3.067, 4.83, 5.167], [9.281, 9.73, 12.412], [8.626, 5.834, 8.862], [2.836, 0.538, 22.79], [10.452, 1.644, 20.446], [2.632, 2.052, 26.398], [8.828, 4.834, 18.362], [6.484, 7.932, 17.724], [0.825, 7.703, 20.632], [7.881, 8.45, 25.971], [2.63, 5.864, 24.876], [0.881, 8.451, 25.974], [0.881, 3.2, 25.973], [7.881, 6.977, 24.583], [5.656, 9.843, 18.147], [0.88, 9.702, 24.389], [10.059, 7.545, 18.485], [0.882, 1.728, 24.584], [6.132, 7.305, 26.397], [0.882, 4.452, 24.391], [6.161, 6.555, 20.621], [9.629, 9.744, 26.345], [5.796, 6.217, 18.59], [5.915, 0.231, 22.705], [9.64, 0.776, 22.78], [9.63, 2.052, 26.397], [8.671, 4.097, 15.749], [4.382, 8.45, 25.974], [7.88, 1.727, 24.583], [4.311, 4.254, 22.278], [6.13, 5.864, 24.875], [9.345, 0.479, 15.135], [2.543, 5.341, 22.703], [6.007, 5.531, 22.626], [5.174, 8.017, 21.327], [2.63, 7.303, 26.4], [9.336, 8.962, 21.856], [6.13, 0.614, 24.873], [9.631, 7.303, 26.399], [7.317, 7.991, 19.55], [4.101, 4.668, 15.401], [4.379, 4.45, 24.392], [4.272, 9.466, 22.342], [7.88, 9.701, 24.388], [2.34, 1.204, 20.959], [4.379, 9.7, 24.39], [4.204, 0.212, 20.709], [2.628, 9.745, 26.348], [2.63, 0.615, 24.874], [0.881, 6.978, 24.584], [9.631, 0.615, 24.872], [6.131, 2.054, 26.398], [6.13, 4.496, 26.35], [7.839, 0.951, 20.827], [6.052, 2.959, 22.523], [7.881, 3.199, 25.974], [4.381, 1.728, 24.584], [4.104, 2.463, 17.705], [4.38, 6.976, 24.587], [7.878, 4.451, 24.39], [2.628, 4.494, 26.35], [7.606, 4.271, 22.138], [9.631, 5.864, 24.875], [5.809, 1.435, 21.151], [8.129, 6.06, 21.189], [4.096, 2.796, 20.761], [3.219, 8.666, 16.521], [9.218, 7.607, 20.219], [9.63, 4.493, 26.347], [2.013, 0.487, 19.134], [1.05, 9.251, 19.206], [6.131, 9.745, 26.347], [0.813, 8.335, 22.572], [5.082, 3.872, 19.115], [4.381, 3.199, 25.975], [2.803, 4.979, 16.449], [0.567, 10.394, 13.709], [8.867, 1.295, 17.689], [8.045, 9.189, 16.824], [7.24, 1.621, 9.465], [4.428, 5.291, 20.555], [6.711, 4.006, 20.287], [6.661, 3.469, 10.43], [2.393, 9.009, 14.68], [3.332, 4.904, 18.103], [1.528, 3.919, 16.167], [0.78, 4.555, 22.094], [6.173, 1.29, 16.28], [7.829, 4.817, 17.016], [9.526, 9.757, 19.569], [9.251, 10.468, 16.749], [6.366, 3.938, 17.32], [9.483, 0.378, 21.104], [4.966, 7.86, 16.315], [0.947, 4.978, 20.475], [1.743, 3.024, 22.047], [9.657, 3.772, 22.217], [3.17, 6.809, 13.273], [2.708, 8.21, 22.622], [3.723, 0.115, 16.657], [10.443, 6.177, 22.609], [2.203, 6.602, 16.165], [10.369, 6.855, 16.519], [2.858, 5.622, 11.503], [2.74, 6.658, 20.063], [5.154, 6.471, 14.331], [2.55, 8.259, 18.292], [1.028, 10.068, 21.269], [5.089, 0.962, 17.51], [10.838, 9.807, 17.098], [7.596, 6.513, 16.489]]}, "run_times": ["melt and quench of 2 cells with the learned potential PET-MAD, 64 runs (180 atoms): 3,535 to 6,091 s each on 4 vCPUs (AMD EPYC).", "r²SCAN relaxation, 128 runs (180 atoms): 208 to 1,401 s each on 16 vCPUs (AMD EPYC, Intel Xeon).", "HSE06 single point (180 atoms): 2,008 s on 16 vCPUs (AMD EPYC)."]}